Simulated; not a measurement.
{"film": "amorphous In–Zn oxide (In:Zn = 2:1)", "defect": "one added H", "method": "Plane-wave PAW DFT in VASP 6.6.1, with the potentials In_d, Ga_d_GW, Zn, O and H, at 450 eV, in a periodic amorphous cell of about 72 metal atoms, made self-consistent at the one k-point (¼, ¼, ¼). Each run begins with a rough one in PBEsol, which in a charged cell gives a BRMIX warning, as it starts from neutral atoms. Every run is a single point at a structure that r²SCAN relaxed in our DFT code, in a cell that a learned potential had quenched. A defect's structure is a minimum from a search about one site. It needn't be the lowest there, nor its charge the stable one. The cell has one defect for about 100 O, and a uniform background cancels any charge. Its O are matched to the perfect film's by the least movement, which also names any vacant site, and a distance from the defect is from the nearest of that site and its H. r²SCAN and LAK are meta-GGAs, and HSE06 is a screened hybrid. A shift is a core electron's binding energy, as XPS sees it, less its element's mean in the perfect cell. An initial-state shift has no hole, and is that of the depth of r²SCAN's 1s level, for the metals too. A shift with the hole comes from the cost in total energy of taking an electron from one atom's O 1s, In 3d, Ga 2p or Zn 2p shell and out of the cell, while the valence electrons relax, without spin, and the atoms and the other core electrons are held. That cost less the 1s level's depth is set against its mean over eight O, or two atoms of that metal, drawn at random from the perfect cell, and the difference is added to the initial-state shift. A defect's cell is aligned with the perfect one on the levels of the half of the atoms that lie furthest from the defect. The atoms described are any hydroxyl's O, the nearest metal to any H on metal and, where electrons are trapped, the nearby metal or pair of metals whose spheres gain most s electrons in r²SCAN. Beside an H, those must also match the metals that hold the electrons in our DFT code. If that leaves no O or no metal, the most changed one is added, which is that within 4 Å whose 1s level the defect moves most, up or down. In, Ga and Zn count as bonded to O within 2.65, 2.35 and 2.5 Å, and to H within 2.45, 2.2 and 2.25, and H to O within 1.3.", "film's_making": "The film is modelled by 8 cubic, periodic and stoichiometric cells of 168 atoms, with no surface and no hydrogen of their own. A learned potential cooled each from a melt, at 30 K/ps from 1,900 to 700 K, at no pressure. Most compositions were cooled more slowly, but those like this one then tend to crystallise. r²SCAN relaxed the cells to zero pressure, though a cube keeps a shear stress of about 1 GPa, and aged them: it put a vacancy (neutral, and +2) or a proton at each O, or a hydride beside each metal atom, relaxed, undid that and relaxed again, and kept any form that was over 0.04 eV lower with no O–O or metal–metal bond. A wider search can still find lower ones. A sputtered or ALD film isn't made so, and its structure may differ.", "known_errors": "An initial-state shift can have the wrong sign beside a defect: in our first 450 or so defects, r²SCAN's hole added 0.4 to 1.0 eV at a hydroxyl, and took 0.3 to 1.0 eV from a metal with trapped electrons, 0.2 ± 0.1 from a hydride's metal and 0.1 ± 0.2 from an O beside a vacancy. Beside a charged defect that was alone, with no free carriers, the shifts would be roughly 0.2 eV higher for each positive charge and lower for each negative one, which can be 100% of them, and that isn't added. The few drawn atoms leave the zero of the shifts with a hole unsure by about 0.04 eV, or 8% of a shift of 0.5 eV. In five defects' cells, a cutoff of 600 eV or four k-points moved r²SCAN's shifts by at most 0.01 eV, or 2% of their mean size. Between gases, such shifts were within about 5% of those of PySCF with all electrons, though each metal had only two or three gases. No larger cell was tried, and no second code has repeated a film.", "lab_check": "Against hydroxyls' measured O 1s shifts in eight crystalline hydroxides and oxyhydroxides, r²SCAN's were 14% (0.16 eV) off on average, mostly too small, which passes our bar of 25%. LAK's and HSE06's were 12% off. In amorphous InGaZnO₄, ZnGa₂O₄ and ZnAl₂O₄, seven separations of O 1s from a metal's line, less the same in that metal's own oxide, were 92% (0.23 eV) off in r²SCAN, which misses that bar, though the sources themselves scatter by 0.1 to 0.3 eV. The shifts of metal–metal bonds in GaSe and InSe had the right sign and were 33% too small, but are too few for a test. No shift at a vacancy or a hydride was checked.", "series": "XPS shifts: added H atoms in amorphous In–Zn oxide (In:Zn = 2:1)", "cell": {"name": "cell 6, site 77", "atoms_with_no_defect": "In48 Zn24 O96", "side_Å": 13.01, "film's_density_g/cm³": 6.48}, "charge": "−1", "hydrogen_is": "a hydroxyl", "atoms_within_4_Å_of_the_defect_or_described_below,_by_their_numbers_in_this_cell,_xyz_in_Å": "H 168: 0.00 0.00 0.00; O 85: -0.19 0.14 0.95; O 77: 0.23 -0.19 -1.97; Zn 52: -1.25 -1.62 1.31; Zn 71: 0.57 -2.01 -1.55; O 102: 0.02 -2.68 0.29; In 40: 1.91 0.78 1.76; In 45: -0.69 2.42 1.23; In 41: -1.10 1.35 -2.22; O 96: 2.90 -0.47 0.37; O 143: 1.42 2.57 0.46; Zn 67: 1.85 -2.41 0.76; O 76: -1.90 2.47 -0.54; In 19: -2.84 -1.66 -0.81; O 117: 0.39 1.79 2.96; O 148: -2.87 0.15 -1.97; Zn 51: 1.69 2.76 -1.43; Zn 49: 1.69 0.11 -3.40; O 113: 2.66 1.42 -2.44; O 100: 2.36 -2.83 -1.36; O 131: 0.04 3.16 -2.43", "about_this_form": ["In r²SCAN this form's highest filled level lies over the conduction edge or within 0.3 eV of it, so in a larger cell the band may take its electrons.", "Its H is bonded as at charge +1, and metals nearby trap the two further electrons. Except in Ga-rich films with no In, such forms nearly always lie over their site's form at +1 in HSE06, even with the Fermi level at the conduction edge."], "atoms": [{"line": "O 1s of atom 85", "is": "a hydroxyl's O", "neighbours_(and_how_many_O_each_metal_has)": "Zn at 2.09 Å (3 O), In at 2.33 Å (6 O), In at 2.35 Å (6 O); H at 0.982 Å", "from_the_defect_Å": 0.98, "in_the_perfect_film": "Zn at 1.89 Å (4 O), In at 2.16 Å (6 O), In at 2.21 Å (6 O)", "moved_from_there_Å": 0.2, "initial-state_shift_in_r²SCAN_eV": 0.99, "of_which_the_change_from_the_perfect_film_eV": 1.38, "shift_with_the_hole_eV": {"r²SCAN": 1.54, "LAK": 1.68, "HSE06": 1.53}}, {"line": "In 3d of atom 19", "is": "a metal with a share of the trapped electrons", "neighbours": "O at 2.14, 2.16, 2.21 and 2.62 Å; nearest metal Zn at 2.65 Å", "from_the_defect_Å": 3.39, "in_the_perfect_film": "O at 2.07, 2.08, 2.09, 2.19 and 2.34 Å; nearest metal In at 3.23 Å", "moved_from_there_Å": 0.16, "s_electrons_gained_in_r²SCAN": 0.2, "initial-state_shift_in_r²SCAN_eV": 0.2, "of_which_the_change_from_the_perfect_film_eV": -0.17, "shift_with_the_hole_eV": {"r²SCAN": -0.45, "LAK": -0.49, "HSE06": -0.53}}], "other_atoms_within_4_Å": {"columns": "the atom (and its neighbours), its distance from the defect in Å, its initial-state shift in r²SCAN, and the change in that from the perfect film, in eV", "rows": ["O 77 (InZn2) 1.99 -0.06 0.23", "Zn 52 (3 O, was 4 O) 2.43 0.72 0.42", "Zn 71 (4 O) 2.60 0.16 -0.09", "O 102 (Zn4, was InZn3) 2.70 -0.11 -0.62", "In 40 (6 O) 2.71 -0.12 0.28", "In 45 (6 O) 2.80 0.41 0.24", "In 41 (5 O) 2.82 0.17 0.07", "O 96 (In2Zn2) 2.96 0.12 0.10", "O 143 (In3Zn) 2.97 0.05 0.17", "Zn 67 (5 O, was 4 O) 3.13 0.03 -0.50", "O 76 (In4) 3.16 0.60 0.03", "O 117 (In3Zn) 3.48 0.17 0.44", "O 148 (In4) 3.49 0.17 -0.06", "Zn 51 (4 O) 3.53 -0.19 0.11", "Zn 49 (4 O, was 5 O) 3.80 -0.31 0.19", "O 113 (InZn3) 3.88 -0.22 0.12", "O 100 (In2Zn2) 3.92 -0.65 -0.42", "O 131 (In2Zn2) 3.99 0.18 0.04"]}, "initial-state_shifts_in_r²SCAN_of_the_cell's_95_O_other_than_a_hydroxyl's": {"mean_change_from_the_perfect_film_of_the_10_within_4_Å_eV": 0.0, "greatest_eV": {"here": 0.67, "at_the_same_sites_in_the_perfect_film": 0.66}, "number_over_+0.8_eV": {"here": 0, "at_the_same_sites_in_the_perfect_film": 0}}, "rough_addition_to_the_shifts_beside_the_defect_if_it_were_alone,_with_no_background_or_free_carriers,_as_a_point_charge_in_the_film's_calculated_static_permittivity_eV": -0.18, "mean_seconds_for_one_hole_on_16_vCPUs,_with_the_last_two_starting_from_r²SCAN's_orbitals": {"the start in PBEsol": 230, "r²SCAN": 476, "LAK": 526, "HSE06": 2059}, "run_times": ["r²SCAN ground state, with core levels and field gradients, in VASP, 2 runs (168 to 169 atoms): 589 to 661 s each on 16 vCPUs (AMD EPYC, Intel Xeon).", "single points with a core hole in r²SCAN, then LAK, then HSE06, in VASP, 2 runs (169 atoms): 2,514 to 4,072 s each on 16 vCPUs (AMD EPYC, Intel Xeon).", "LAK ground state, with core levels and field gradients, in VASP (169 atoms): 629 s on 16 vCPUs (AMD EPYC).", "HSE06 ground state, with core levels and field gradients, in VASP (169 atoms): 2,772 s on 16 vCPUs (AMD EPYC)."]}